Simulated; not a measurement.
{"formula": "BaCuPo2O7", "space_group": "Ama2", "property": "relaxed structure and formation energy", "method": {"name": "r²SCAN", "program": "our DFT code", "known_error": "On oxides and halides in our tests, it missed measured formation enthalpies by 0.07 eV per atom and volumes by 1% on average."}, "notes": ["A learned potential took the relaxation's first steps, and DFT finished it. No distortion of lower symmetry was looked for, except any that an order of spins or orbitals brings, so the crystal may be unstable against one.", "The values with spin–orbit coupling rest on a further run, with no atom moved and the spins started along c. All the others leave it out. In our tests on six compounds, our DFT code and VASP differed by 0.01 eV per atom on average in the coupling's effect on the formation energy.", "The hull is built from a list of measured and predicted phases of these elements, in the same method. Most of those were relaxed by a learned potential and then loosely by DFT, which in a few left the potential's cell as it was.", "In our tests the cohesive energies of 22 transition metals missed by 0.4 eV per atom on average, and a compound carries its elements' errors in proportion.", "Without spin–orbit coupling, which lowers free atoms of Tl, Pb, Bi and Po, the cohesive energy is too high.", "The density takes Po's mass number as 209.", "A label such as Po1 counts that element's sites, in the structure's order.", "The formation energy is relative to bcc Ba, fcc Cu, simple cubic Po and O₂ molecules.", "Our list of phases has no other structure of this formula, so none was compared.", "Nearly all the compounds of Po from which the hull is built are copies of like elements' compounds, so a missing competing phase is likelier than usual.", "r²SCAN binds monovalent Cu in oxides too weakly against divalent Cu and the metal, by about 0.1 eV for each Cu atom in our test against measurement. So it makes Cu₂O unstable against CuO and Cu, though the real one is stable.", "Polonium has no stable isotope, so this crystal is radioactive.", "Its gap is called direct or indirect in the zone of the magnetic cell, which is twice as large as the crystal's primitive cell and folds its bands.", "Without spin–orbit coupling, the gap in r²SCAN of a compound of Pb, Bi or Po can be far wider than the real one, as it is in PbTe and Bi₂Te₃.", "r²SCAN can choose the wrong magnetic order, or give one to a crystal that really has none."], "caution": "Some of these results are doubtful; see the notes after them.", "structure": {"cell": {"a": 5.661, "b": 15.84, "c": 7.383}, "sites": [["Ba", "4b", 0.25, 0.2104, 0], ["Cu", "4b", 0.25, 0.1366, 0.4915], ["Po", "4b", 0.25, 0.421, 0.7383], ["Po", "4b", 0.25, 0.4288, 0.2467], ["O", "4a", 0, 0, 0.1081], ["O", "4b", 0.25, 0.356, 0.495], ["O", "4b", 0.25, 0.4882, 0.9734], ["O", "8c", 0.0085, 0.1603, 0.3159], ["O", "8c", 0.0152, 0.1473, 0.6833]], "relaxed_in": "r²SCAN", "before_relaxation": {"source": "a guess, made by putting other elements into another crystal's structure, with its cell estimated from like compounds, by learned potentials and a fit to DFT's volumes", "space_group": "Ama2", "cell": {"a": 5.612, "b": 15.967, "c": 7.337}, "sites": [["Ba", "4b", 0.25, 0.2103, 0], ["Cu", "4b", 0.25, 0.1406, 0.4948], ["Po", "4b", 0.25, 0.4216, 0.7388], ["Po", "4b", 0.25, 0.4281, 0.2498], ["O", "4a", 0, 0, 0.1007], ["O", "4b", 0.25, 0.3513, 0.4947], ["O", "4b", 0.25, 0.4871, 0.9791], ["O", "8c", 0.0159, 0.1614, 0.3194], ["O", "8c", 0.0181, 0.1497, 0.681]]}}, "values": {"formation_energy_eV_per_atom": -1.31, "energy_above_hull_meV_per_atom": 43, "cohesive_energy_eV_per_atom": 4.05, "band_gap_eV": 0.56, "gap_is_direct": true, "least_direct_gap_eV": 0.56, "density_g_per_cm3": 7.33, "volume_Å3_per_atom": 15.05, "magnetic_order": "antiferromagnetic", "kind_of_order_is_decided_in_this_method": true, "net_moment_μB_per_formula_unit": 0.0, "formation_energy_with_spin_orbit_eV_per_atom": -1.194, "band_gap_with_spin_orbit_eV": 0.59, "dimensions_of_bonding": 3, "is_polar": true, "nearest_neighbours_Å": {"Cu–O": 1.92, "Po–O": 1.98, "Ba–O": 2.82}, "neighbours": {"Ba": "12 O (10 at 2.82 to 3.03 and 2 at 3.71 Å) and 3 Cu (2 at 3.73 and 1 at 3.81 Å) [3 more O at 4.32 to 4.40 Å]", "Cu": "5 O (2 at 1.92, 2 at 1.95 and 1 at 2.35 Å) [CuO₅ square pyramid]", "Po1": "6 O at 2.03 to 2.12 Å [PoO₆ octahedron, angles 84 to 95°]", "Po2": "4 O (2 at 1.98, 1 at 2.17 and 1 at 2.23 Å) [PoO₄, all to one side, with angles of 83, 92, 99 and 173°]", "O1": "2 Po at 2.12 Å (126° apart) and 2 Ba at 3.71 Å", "O2": "2 Po at 2.07 and 2.17 Å (118° apart) and 2 Ba at 3.02 Å", "O3": "2 Po at 2.04 and 2.23 Å and 1 Cu at 2.35 Å", "O4 and O5": "1 Cu at 1.92 to 1.95 Å, 1 Po at 1.98 to 2.03 Å (Cu–O–Po 125 to 129°) and 2 Ba at 2.82 to 3.03 Å"}, "shortest_distances_of_other_pairs_Å": {"Cu–Po": 3.51, "Po–Po": 3.62, "Ba–Po": 3.85}, "lowest_mixture_of_other_formulas": [{"formula": "BaPo3O8", "space_group": "P4_2/m", "share_of_atoms": 0.545, "formation_energy_eV_per_atom": -1.364, "structure_is_by_analogy": true}, {"formula": "BaCu2O4", "space_group": "Cmmm", "share_of_atoms": 0.318, "formation_energy_eV_per_atom": -1.446, "structure_is_from": "our own calculations"}, {"formula": "PoO2", "space_group": "Pbca", "share_of_atoms": 0.136, "formation_energy_eV_per_atom": -1.09, "structure_is_by_analogy": true}], "energy_above_that_mixture_meV_per_atom": 43}, "notes_on_the_results": {"notes": ["Through its 12 O, Ba shares faces with 2 Po, edges with 4 Ba, 4 Cu and 5 Po, and corners with 4 Ba. Through its 5 O, Cu shares edges with 4 Ba, and corners with 6 Po. Through its 6 O, Po1 shares faces with 2 Ba, edges with 2 Ba, and corners with 3 Cu and 4 Po (Po–O–Po 118 to 126°). Through its 4 O, Po2 shares edges with 3 Ba, and corners with 3 Cu and 2 Po (Po–O–Po 118 to 123°).", "The PoO₂ in the mixture lies 73 meV per atom below a measured form, which is in space group Fm-3m (COD 1534201).", "The relaxed crystal is itself among the listed phases, one built by analogy with a form of BaCuTe₂O₇.", "Spin–orbit coupling changes the gap by at most a third, and on average narrows the direct gaps by under a third of the least one, so the bands are taken not to be inverted by it. Its band edges weren't searched for again with spin–orbit coupling, so its gap with that may be too wide."]}, "run_times": {"relaxation_and_ground_state": ["The learned potential PET-MAD, first guess at the structure, which DFT may not use (22 atoms): 12 s on 4 vCPUs (Intel Xeon).", "Our DFT code, r²SCAN single point, 5 runs (22 atoms): from 44 s (48 k-points, light settings) to 1.9 min (60 k-points, spin-polarised, light settings) on 4 vCPUs (Intel Xeon), summing to 7.9 min.", "Our DFT code, r²SCAN single point, 10 runs (spin-polarised): from 41 s (22 atoms, 48 k-points, light settings) to 6.7 min (44 atoms, 64 k-points) on 16 vCPUs (Intel Xeon), summing to 19 min.", "Our DFT code, r²SCAN relaxation, 2 runs (spin-polarised): 14 min (22 atoms, 120 k-points, 14 steps) and 24 min (44 atoms, 32 k-points, 7 steps) on 16 vCPUs (Intel Xeon).", "Our DFT code, r²SCAN single point with band energies, 4 runs (44 atoms, spin-polarised): from 3.6 min (3×3×3 k-mesh, bands at 14 k-points) to 14 min (64 k-points, bands at 144 k-points) on 16 vCPUs (Intel Xeon), summing to 32 min.", "Our DFT code, r²SCAN+SOC single point with band energies (44 atoms, 3×3×3 k-mesh, bands at 14 k-points): 27 min on 16 vCPUs (Intel Xeon).", "Together these used 31 vCPU-hours."]}}